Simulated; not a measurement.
{"formula": "Fe3CoP4", "space_group": "Pm", "property": "plasma frequency and Fermi velocity", "method": {"name": "r²SCAN", "program": "The DFT code and BoltzTraP2 26.3.1", "known_error": "In our tests on 28 metals, its plasma frequencies missed the measured ones by 13% in the median and were mostly too high, most of all in the magnets Fe and FeSn, at 1.7 and 2.6 times the measured."}, "notes": ["BoltzTraP2 interpolated the bands from 584 irreducible k-points. The sums over the Fermi surface are at 300 K, without spin–orbit coupling. The plasma frequency is Drude's, unscreened. All electrons are taken to have one mean free path λ, which isn't calculated. Correlations that make electrons heavier are left out.", "These are the figures of the magnetic order that is given, and can change much with that order.", "The remaining notes are on the crystal's structure and ground state.", "r²SCAN puts the magnetic metals Cr, Fe and Co too low in energy beside many of their compounds, so one that has been made can seem unstable, most of all where that element is among its competing phases.", "r²SCAN can give a metal moments that are too large, or that the real one lacks, and can choose the wrong order."], "caution": "The crystal's structure or ground state is in some doubt; see the notes after the results.", "values": {"plasma_frequency_eV": 2.12, "rms_fermi_velocity_1e5_m_per_s": 3.3, "resistivity_times_mean_free_path_1e-16_ohm_m2": 42.3, "lowest_plasma_frequency_eV": 1.86, "highest_plasma_frequency_eV": 2.31, "resistivity_times_mean_free_path_along_best_axis_1e-16_ohm_m2": 38.5, "resistivity_times_mean_free_path_along_worst_axis_1e-16_ohm_m2": 44.7, "spin_polarisation_of_current_percent": 2}, "structure": {"cell": {"a": 5.094, "b": 3.122, "c": 5.672, "beta": 90.28}, "sites": [["Fe", "1a", 0, 0, 0], ["Fe", "1a", 0.501, 0, 0.1019], ["Fe", "1b", 0.5001, 0.5, 0.5033], ["Co", "1b", -0.0012, 0.5, 0.5971], ["P", "1a", 0.3087, 0, 0.7299], ["P", "1a", 0.8117, 0, 0.3731], ["P", "1b", 0.1942, 0.5, 0.2282], ["P", "1b", 0.692, 0.5, 0.8715]], "relaxed_in": "r²SCAN", "starting_structure": "a calculated one from the Open Quantum Materials Database"}, "ground_state": {"method": "r²SCAN", "program": "dft", "energy_above_hull_meV_per_atom": 2, "magnetic_order": "ferrimagnetic", "kind_of_order_is_decided_in_this_method": false}, "notes_on_the_results": {"notes": ["The plasma frequency is 2.31 eV at 13° from c, 2.16 at 13° from the normal to the bc plane and 1.86 along b, with a root mean square of 2.12.", "The resistivity times λ is 38.5 × 10⁻¹⁶ Ω m² at 6° from c, 44.5 along b and 44.7 at 6° from the normal to the bc plane, with a harmonic mean of 42.3.", "The mean plasma frequency is 1.51 eV for the majority spin and 1.48 eV for the minority spin, which add in squares. In these sums the two spins have 0.09 and 0.08 states per eV and atom, with root-mean-square velocities of 3.26 and 3.35 × 10⁵ m/s. With one relaxation time, the current's spin polarisation is 2%, in favour of the majority spin.", "The remaining notes are on the crystal's structure and ground state.", "The magnetic order is undecided, since the lowest states are too close to rank with confidence."]}, "run_times": {"this_property": ["r²SCAN single point with band energies, 3 runs (8 atoms, 924 k-points, spin-polarised): from 32 s (bands at 222 k-points) to 45 s (bands at 320 k-points) on 16 vCPUs (AMD EPYC), summing to 1.9 min.", "BoltzTraP2, band interpolation and Boltzmann transport, 2 runs (8 atoms, 6 bands): 4 s (222 irreducible k-points) and 5 s (584 irreducible k-points) on 4 vCPUs (AMD EPYC).", "Together these used 32 vCPU-minutes."]}}